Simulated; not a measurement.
{"formula": "CuRhO2", "space_group": "R-3m", "property": "elastic stiffness", "method": {"name": "r²SCAN, from the stresses under strains of about 1% with the atoms relaxed, at 0 K", "program": "dft", "known_error": "In our tests of r²SCAN on semiconductors and insulators without moments, the bulk modulus was typically 6% from the measured one (167 crystals), and the shear modulus 4%, mostly too high (57)."}, "notes": ["The constants are the independent ones, in Voigt's notation, with x along a and y in the plane of a and b.", "The first three moduli are a polycrystal's, as Hill's means of Reuss's and Voigt's bounds, and they give the sound speeds and the Debye temperature. The hydrostatic bulk modulus is a single crystal's, in the limit of zero pressure. The minimum conductivity is Cahill's estimate of what vibrations alone would carry in the same solid fully disordered, at high temperature, and isn't the crystal's.", "An elastically stable crystal can still have unstable vibrations.", "The remaining notes are on the crystal's structure and ground state.", "r²SCAN puts Cu's and Ag's filled d levels too high, so such a compound's gap is typically 0.8 to 1.5 eV too narrow, and can close."], "structure": {"cell": {"a": 3.085, "c": 17.023}, "sites": [["Cu", "3a", 0, 0, 0], ["Rh", "3b", 0, 0, 0.5], ["O", "6c", 0, 0, 0.1072]], "relaxed_in": "r²SCAN", "starting_structure": "a measured one from the Crystallography Open Database"}, "values": {"bulk_modulus_GPa": 184, "shear_modulus_GPa": 48.7, "young_modulus_GPa": 134, "poisson_ratio": 0.38, "elastically_stable": true, "elastic_constants_GPa": {"C11": 239, "C12": 109, "C13": 159, "C33": 427, "C44": 27.1, "C14": -6.8}, "density_g_per_cm3": 7.04, "hydrostatic_bulk_modulus_GPa": 173, "bulk_modulus_bounds_GPa": [173, 196], "shear_modulus_bounds_GPa": [41.8, 55.6], "universal_anisotropy_index": 1.8, "bulk_over_shear_modulus": 3.79, "young_moduli_along_x_y_z_GPa": [163, 163, 281], "linear_compressibilities_along_x_y_z_per_TPa": [2.73, 2.73, 0.3], "longitudinal_sound_speed_km_per_s": 5.95, "transverse_sound_speed_km_per_s": 2.63, "mean_sound_speed_km_per_s": 2.97, "debye_temperature_K": 389, "minimum_lattice_thermal_conductivity_W_per_m_K": 1.2}, "ground_state": {"method": "r²SCAN", "program": "dft", "energy_above_hull_meV_per_atom": 0, "magnetic_order": "none"}, "run_times": {"this_property": ["r²SCAN relaxation in a fixed cell for the elastic constants, 4 runs (4 atoms, 400 k-points): from 16 s (3 steps) to 19 s (4 steps) on 4 vCPUs (Intel Xeon), summing to 69 s."]}}